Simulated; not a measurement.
{"formula": "Li2PbRh2O6", "space_group": "C2/m", "property": "effective masses", "method": {"name": "r²SCAN without spin–orbit coupling or phonons, as the bare bands' conductivity masses, averaged over each edge's carriers at 300 K", "program": "The DFT code and BoltzTraP2 26.3.1", "known_error": "We have no test on the edges of a gap that may lie between d levels, whose masses depend strongly on the functional."}, "notes": ["A carrier's mass is the harmonic mean over directions.", "The distance to the next band is the least at one k-point, among the states within 0.1 eV of the edge.", "Coordinates of k are in the reciprocal axes of the conventional cell.", "The remaining notes are on the crystal's structure and ground state.", "In our tests on compounds of Rh, Ir, Pd, Pt or Au with oxygen or a halogen, the gap in r²SCAN was typically 30 to 50% narrower than HSE06's, which may itself be too wide."], "caution": "Some of these results are doubtful; see the notes after them.", "structure": {"cell": {"a": 5.402, "b": 9.632, "c": 5.039, "beta": 101.73}, "sites": [["Li", "4g", 0, 0.2424, 0], ["Pb", "2c", 0, 0, 0.5], ["Rh", "4h", 0, 0.336, 0.5], ["O", "4i", 0.3151, 0, 0.2925], ["O", "8j", 0.2154, 0.1823, 0.7177]], "relaxed_in": "r²SCAN", "starting_structure": "a calculated one from the Alexandria database"}, "values": {"electron_mass_mₑ": 0.88, "electron_masses_by_direction_mₑ": {"at 7° from [10−1]": 0.79, "along b": 0.8, "at 11° from [101]": 1.1}, "electron_density_of_states_mass_mₑ": 0.85, "effective_density_of_conduction_states_at_300_K_per_cm3": 2e+19, "conduction_bottom_at": "Γ", "distance_to_the_next_conduction_band_eV": 0.97, "hole_mass_mₑ": 2.7, "hole_masses_by_direction_mₑ": {"at 2° from a": 1.5, "along b": 2.9, "at 2° from the normal to the ab plane": 9.5}, "hole_density_of_states_mass_mₑ": 3.5, "effective_density_of_valence_states_at_300_K_per_cm3": 1.6e+20, "valence_top_at": "zone-boundary point k = (0, 1, 0)", "distance_to_the_next_valence_band_eV": 0.17}, "ground_state": {"method": "r²SCAN", "program": "dft", "energy_above_hull_meV_per_atom": 77, "magnetic_order": "none"}, "notes_on_the_results": {"notes": ["The gap of these bands, 1.26 eV, is well under HSE06's with spin–orbit coupling, 2.24, but HSE06 can overstate the gaps of such compounds, so either may be the nearer."]}, "run_times": {"this_property": ["r²SCAN single point with band energies (11 atoms, 80 k-points, bands at 138 k-points): 26 s on 4 vCPUs (Intel Xeon).", "r²SCAN single point with band energies, 4 runs (11 atoms, 80 k-points): from 8 s to 28 s (both of those: bands at 320 k-points) on 16 vCPUs (Intel Xeon), summing to 59 s.", "BoltzTraP2, band interpolation and Boltzmann transport (11 atoms, 4 bands, 631 irreducible k-points): 14 s on 4 vCPUs (AMD EPYC).", "Together these used 18 vCPU-minutes."]}}